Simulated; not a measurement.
{"formula": "Cu2ZnSiSe3S", "space_group": "Cm", "property": "band gap", "method": {"name": "HSE06, without phonons or spin–orbit coupling, but for the values that name the coupling", "program": "dft", "known_error": "In our tests on 80 compounds of Cu or Ag, HSE06 missed the measured gap by 0.35 eV on average, and was usually too narrow."}, "structure": {"cell": {"a": 7.673, "b": 7.729, "c": 6.656, "beta": 124.81}, "sites": [["Cu", "4b", 0, 0.2348, 0], ["Zn", "2a", 0.4852, 0, 0.4802], ["Si", "2a", 0.9982, 0, 0.4817], ["Se", "2a", 0.6319, 0, 0.2302], ["Se", "4b", 0.1196, 0.2372, 0.736], ["S", "2a", 0.1077, 0, 0.2445]], "relaxed_in": "r²SCAN", "starting_structure": "a calculated one from the Open Quantum Materials Database"}, "values": {"band_gap_eV": 1.78, "gap_type": "direct", "valence_top_at": "Γ", "conduction_bottom_at": "Γ", "least_direct_gap_eV": 1.78, "band_gap_with_spin_orbit_eV": 1.76}, "ground_state": {"method": "r²SCAN", "program": "dft", "energy_above_hull_meV_per_atom": 10, "band_gap_eV": 1.01, "magnetic_order": "none"}, "notes_on_the_results": {"notes": ["The gap with spin–orbit coupling is HSE06's, less the 0.02 eV that the coupling takes from the gap in r²SCAN on this structure."]}, "run_times": {"this_property": ["HSE06 single point with band energies (8 atoms, 100 k-points, bands at 4 k-points): 97 s on 16 vCPUs (AMD EPYC).", "r²SCAN+SOC single point with band energies (8 atoms, 60 k-points, with a search for the band edges): 2.5 min on 16 vCPUs (Intel Xeon).", "Together these used 65 vCPU-minutes.", "Of these, the runs added for a study of the band edges with spin–orbit coupling used 39 vCPU-minutes."]}}